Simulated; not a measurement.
{"formula": "ScRuRhSb", "space_group": "F-43m", "property": "Mössbauer parameters", "of": {"nucleus": "99Ru"}, "method": {"name": "r²SCAN", "program": "dft", "known_error": "In our tests its isomer shifts missed 11 measured ones by 0.06 mm/s on average, of a range of 1.9."}, "notes": ["The parameters are for atoms at rest. Velocities are for the γ ray of 89.4 keV.", "The hyperfine field rests on the calculated magnetic order, leaves out its orbital and dipolar parts, which can be as large, and isn't given as a value. In our tests on two oxides, with parallel spins, it was 0.9 and 2.9 times the measured one.", "The isomer shift is against Ru metal, from the density at the nucleus by a straight line that is fitted to the measured shifts of 11 sites. Four of those are complex ions, which we calculated in salts of our own choice.", "The values leave out spin–orbit coupling.", "The remaining notes are on the crystal's structure and ground state.", "The magnetic orders were compared without spin–orbit coupling, which is strong on Ru, and can change which is lowest.", "r²SCAN can give a metal moments that are too large, or that the real one lacks, and can choose the wrong order."], "values": {"sites": {"Ru": {"isomer_shift_mm_per_s": -0.68, "quadrupole_coupling_mm_per_s": 0, "contact_hyperfine_field_T": null}}}, "structure": {"cell": {"a": 6.395}, "sites": [["Sc", "4a", 0, 0, 0], ["Ru", "4c", 0.25, 0.25, 0.25], ["Rh", "4d", 0.75, 0.75, 0.75], ["Sb", "4b", 0.5, 0.5, 0.5]], "relaxed_in": "r²SCAN", "starting_structure": "a calculated one from the Alexandria database"}, "ground_state": {"method": "r²SCAN", "program": "dft", "energy_above_hull_meV_per_atom": 87, "magnetic_order": "ferromagnetic"}, "notes_on_the_results": {"notes": ["At Ru the calculation gives a contact hyperfine field of +12.1 T, counted as positive along the crystal's net spin moment.", "By Löwdin's projections, Ru's d orbitals hold 7.67 electrons. These counts move charge from anions to cations, so they compare only between sites with like neighbours, and to about 0.03 electron."]}, "run_times": {"this_property": ["r²SCAN single point with electric field gradients (4 atoms, 25×25×25 k-mesh, spin-polarised): 46 s on 16 vCPUs (AMD EPYC).", "r²SCAN single point with electric field gradients (4 atoms, 18×18×18 k-mesh, spin-polarised): 55 s on 4 vCPUs (AMD EPYC).", "r²SCAN single point (4 atoms, 3,456 k-points, spin-polarised): 43 s on 4 vCPUs (AMD EPYC).", "Together these used 19 vCPU-minutes."]}}